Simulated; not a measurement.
{"formula": "PbInGaF6", "space_group": "P312", "property": "relaxed structure and formation energy", "method": {"name": "r²SCAN", "program": "dft", "known_error": "On oxides and halides in our tests, it missed measured formation enthalpies by 0.07 eV per atom and volumes by 1% on average. Its competing phases and elements may have used any of our builds. Put on one zero, their energies agreed within 0.13 meV per atom in nine of ten, but about one magnetic run in fifty ended in another state."}, "notes": ["A learned potential took the relaxation's first steps, and DFT finished it. No distortion of lower symmetry was looked for, except any that an order of spins or orbitals brings, so the crystal may be unstable against one.", "The values with spin–orbit coupling rest on a further run, with no atom moved. All the others leave it out. In our tests on four compounds of Pb, formation energies lay 0.12 eV per atom below measured enthalpies on average without the coupling, and 0.03 below with it.", "The hull is built from a list of measured and predicted phases of these elements, in the same method. Most of those were relaxed by a learned potential and then loosely by DFT, which in a few left the potential's cell as it was.", "Without spin–orbit coupling, which lowers free atoms of Tl, Pb, Bi and Po, the cohesive energy is too high.", "The formation energy is relative to fcc Pb, tetragonal In, α-Ga and F₂ molecules.", "Our list of phases has no other structure of this formula, so none was compared.", "Without spin–orbit coupling, the gap in r²SCAN of a halide of Tl or Pb is typically about 10% too narrow.", "With spin–orbit coupling a gap in r²SCAN is usually too narrow, so it needn't be nearer the real one than the gap without."], "structure": {"cell": {"a": 5.991, "c": 5.311}, "sites": [["Pb", "1a", 0, 0, 0], ["In", "1d", "1/3", "2/3", 0.5], ["Ga", "1e", "2/3", "1/3", 0], ["F", "6l", 0.4, 0.0747, 0.7976]], "relaxed_in": "r²SCAN", "before_relaxation": {"source": "a calculated one from the Alexandria database", "space_group": "P312", "cell": {"a": 6.061, "c": 5.437}, "sites": [["Pb", "1a", 0, 0, 0], ["In", "1d", "1/3", "2/3", 0.5], ["Ga", "1e", "2/3", "1/3", 0], ["F", "6l", 0.3979, 0.0732, 0.799]]}}, "values": {"formation_energy_eV_per_atom": -2.488, "energy_above_hull_meV_per_atom": 95, "cohesive_energy_eV_per_atom": 3.97, "band_gap_eV": 3.53, "gap_is_direct": false, "least_direct_gap_eV": 3.72, "density_g_per_cm3": 5.09, "volume_Å3_per_atom": 18.34, "magnetic_order": "none", "formation_energy_with_spin_orbit_eV_per_atom": -2.444, "band_gap_with_spin_orbit_eV": 3.21, "least_direct_gap_with_spin_orbit_eV": 3.42, "dimensions_of_bonding": 3, "is_polar": false, "nearest_neighbours_Å": {"Ga–F": 1.91, "Pb–F": 2.45, "In–F": 2.77}, "neighbours": {"Pb": "6 F at 2.45 Å", "In": "6 F at 2.77 Å [InF₆ octahedron, angles 80 to 100°]", "Ga": "6 F at 1.91 Å [GaF₆ octahedron]", "F": "1 Ga at 1.91 Å, 1 Pb at 2.45 Å (Ga–F–Pb 104°) and 1 In at 2.77 Å"}, "shortest_distances_of_other_pairs_Å": {"Pb–Ga": 3.46}, "lowest_mixture_of_other_formulas": [{"formula": "Pb5Ga3F19", "space_group": "I4cm", "share_of_atoms": 0.5, "formation_energy_eV_per_atom": -2.746, "structure_is_from": "the Materials Project"}, {"formula": "InGaF6", "space_group": "R-3", "share_of_atoms": 0.296, "formation_energy_eV_per_atom": -2.859, "structure_is_from": "Alexandria"}, {"formula": "PbGaF5", "space_group": "P2_12_12_1", "share_of_atoms": 0.13, "formation_energy_eV_per_atom": -2.783, "structure_is_by_analogy": true}, {"formula": "In", "space_group": "Cmce", "share_of_atoms": 0.074, "formation_energy_eV_per_atom": -0.019, "lies_below_the_elements_reference": true, "structure_is_by_analogy": true}], "energy_above_that_mixture_meV_per_atom": 95}, "notes_on_the_results": {"notes": ["Through its 6 F, Pb shares edges with 3 Ga, and corners with 6 In. Through its 6 F, In shares corners with 6 Pb and 6 Ga. Through its 6 F, Ga shares edges with 3 Pb, and corners with 6 In.", "No moments survive from a start with parallel spins.", "The band gap is indirect, from a point near k = (0.33, 0.33, 0.25) to L. The least direct gap lies at L. Here k is in the reciprocal axes of the conventional cell."]}, "run_times": {"relaxation_and_ground_state": ["The learned potential PET-MAD, first guess at the structure, which DFT may not use (9 atoms): 14 s on 4 vCPUs (Intel Xeon).", "r²SCAN single point, 2 runs (9 atoms): 10 s (4×4×4 k-mesh) and 18 s (80 k-points, spin-polarised) on 4 vCPUs (Intel Xeon).", "r²SCAN relaxation (9 atoms, 80 k-points, 7 steps): 25 s on 4 vCPUs (Intel Xeon).", "r²SCAN relaxation (9 atoms, 7×7×7 k-mesh, 2 steps): 10 s on 16 vCPUs (Intel Xeon).", "r²SCAN single point with band energies, 3 runs (9 atoms, 80 k-points): from 11 s (bands at 42 k-points) to 23 s (bands at 68 k-points) on 4 vCPUs (Intel Xeon), summing to 46 s.", "r²SCAN+SOC single point with band energies (9 atoms, 4×4×4 k-mesh, bands at 10 k-points): 18 s on 4 vCPUs (Intel Xeon).", "r²SCAN+SOC single point with band energies (9 atoms, 4×4×4 k-mesh, with a search for the band edges over many further k-points): 9 s on 16 vCPUs (Intel Xeon).", "Together these used 14 vCPU-minutes."]}}